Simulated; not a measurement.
{"formula": "Tl3Sc(AsO4)2", "space_group": "P-3m1", "property": "orbital make-up of the electronic states", "method": {"name": "r²SCAN, with Löwdin's projections of the states", "program": "our DFT code", "known_error": "In our tests on 61 crystals, our DFT code and VASP agreed within 0.05 eV on a centre and 1 point on a share nine times in ten, but another choice of orbitals often changes a share by 10 to 60% of itself, and typically moves a centre by 0.1 eV, or by 0.3 for an early metal's d and 0.7 for a metal's p."}, "notes": ["Our DFT code projects the states on free atoms' orbitals, made orthogonal by Löwdin's method, and our own script averages over energy, so counts and shares are approximate.", "A shell's centre is the mean energy of the middle 80% of its filled states, over all its element's atoms, and its marks are the means around their 10% and 90% points. Its count includes its share of the bonds, so a formally empty shell has one too.", "What a shell has below the lowest energy that is counted, as in the 2s bands of N, O and F, is left out, so its count can be short.", "Energies are from the valence-band top, and states are counted down to −12 eV, or −17 for Tl 6s and As 4s. A shell may have gaps between its marks, so its centre is a mean and needn't be a level. Weight in a distant band can pull a mark far out, and the centre too.", "The shares of the highest filled and the lowest empty state are means over any states that are degenerate with them. Those within 0.3 eV can differ, since a flatter band nearby can outweigh that state.", "The rest of the states lies in shells that aren't named, such as most elements' outer s, or in no orbital, as between the atoms. Most metals' empty p shells aren't projected on, so their neighbours' counts and shares take in part of that weight.", "The d shell of Sc is wide enough to take in part of the neighbours' states, so its weight in the filled states can be too high.", "These states are calculated without spin–orbit coupling, which would split Tl 6p.", "The remaining notes are on the crystal's structure and ground state.", "The gap in r²SCAN is typically 20 to 30% too narrow, by our tests.", "With spin–orbit coupling a gap in r²SCAN is usually too narrow, so it needn't be nearer the real one than the gap without."], "values": {"filled_shells": {"Tl 6s": {"electrons_per_atom": 1.9, "centre_eV": -2.56, "lower_mark_eV": -5.0, "upper_mark_eV": -0.2}, "Tl 6p": {"electrons_per_atom": 0.5, "centre_eV": -2.75, "lower_mark_eV": -4.9, "upper_mark_eV": -1.1}, "Sc 3d": {"electrons_per_atom": 1.2, "centre_eV": -3.37, "lower_mark_eV": -6.5, "upper_mark_eV": -1.0}, "As 4s": {"electrons_per_atom": 0.5, "centre_eV": -8.2, "lower_mark_eV": -8.7, "upper_mark_eV": -7.6}, "As 4p": {"electrons_per_atom": 1.2, "centre_eV": -4.77, "lower_mark_eV": -5.5, "upper_mark_eV": -2.8}, "O 2p": {"electrons_per_atom": 5.0, "centre_eV": -2.21, "lower_mark_eV": -5.6, "upper_mark_eV": -0.4}}, "shares_within_0.3_eV_of_the_valence_band_top_percent": {"O 2p": 62, "Tl 6s": 33, "Sc 3d": 1, "Tl 6p": 1, "the rest": 2}, "shares_within_0.3_eV_of_the_conduction_band_bottom_percent": {"Tl 6p": 64, "O 2p": 9, "Sc 3d": 6, "As 4s": 2, "Tl 6s": 2, "As 4p": 1, "the rest": 15}, "shares_of_the_highest_filled_state_percent": {"O 2p": 54, "Tl 6s": 42, "Sc 3d": 1, "As 4p": 1, "the rest": 2}, "shares_of_the_lowest_empty_state_percent": {"Tl 6p": 65, "Sc 3d": 7, "O 2p": 6, "As 4s": 2, "Tl 6s": 2, "As 4p": 1, "the rest": 17}}, "structure": {"cell": {"a": 5.726, "c": 8.002}, "sites": [["Tl", "1a", 0, 0, 0], ["Tl", "2d", "1/3", "2/3", 0.2496], ["Sc", "1b", 0, 0, 0.5], ["As", "2d", "1/3", "2/3", 0.7228], ["O", "2d", "1/3", "2/3", 0.9307], ["O", "6i", 0.1718, 0.8282, 0.653]], "relaxed_in": "r²SCAN", "starting_structure": "a calculated one from the Alexandria database"}, "ground_state": {"method": "r²SCAN", "program": "our DFT code", "energy_above_hull_meV_per_atom": 28, "magnetic_order": "none"}, "run_times": {"this_property": ["Our DFT code, r²SCAN single point with density of states (14 atoms, 75 k-points, 847-point k-mesh for the density of states): 22 s on 16 vCPUs (Intel Xeon)."]}}